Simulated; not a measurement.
{"property": "capture of carriers at a defect's level", "host": "Hf₀.₅Zr₀.₅O₂ in hafnia's polar orthorhombic form, with Hf and Zr in alternate (001) planes", "formula": "HfZrO4", "space_group": "Pc", "defect": "C on a site of O next to Sc on a site of Hf", "symbol": "C_O–Sc_Hf", "level": "(-1/-2)", "lies_on": "site 2 of O's 4 kinds (2 Hf and 1 Zr at a mean 2.11 Å in the crystal)", "method": "Every value is calculated by DFT, and not measured, in our plane-wave PAW DFT code. Each is under its method's name: the screened hybrid HSE06; DD-r²SCAN, which is r²SCAN with a share of 1/ε∞ = 0.205 of unscreened exact exchange; the middle-range hybrid HISS; or plain r²SCAN, whose gap is too narrow. The cell has 144 sites, on r²SCAN's lattice, with one mean-value k-point and smooth cutoffs centred on 510 eV (HSE06 and HISS) and 540 eV (DD-r²SCAN and r²SCAN). Each charge's start came from a search of many sites, shapes and spins in r²SCAN and HSE06, on an earlier build. HSE06 relaxed those starts. To find two states that a downhill path joins, one charge's structure is then given the other charge and relaxed. Each method relaxed both states at those spins, and followed each along the line through the minima, with closed shells kept unpolarised. Lower electronic states were searched for at both minima's structures, and not at the other points. The points take a looser SCF tolerance than the default, which moved a test's energy by under 0.2 meV. Where the carrier leaves its orbital on the defect, the difference of the two curves is extended as a straight line. Levels have Kumagai and Oba's correction (Phys. Rev. B 89, 195205), and count from that method's own band edges. The ions beyond the cell are added, as a second vibration that a point charge displaces, to the relaxation energies, Huang–Rhys factors, light, barriers and cross-sections. Cross-sections follow Alkauskas, Yan and Van de Walle (Phys. Rev. B 90, 075202), on each method's anharmonic curves. All take HSE06's electron–phonon coupling with the bands within 26 meV of the edge, uncorrected for the cell's charge, and a point charge's Sommerfeld factor at HSE06's harmonic mean mass. That analysis is by our own code. There is no spin–orbit coupling, dispersion term, vibrational entropy or narrowing of the gap by vibrations.", "lab_check": {"result": "This kind missed most of the marks that were set before it was compared with measurements. Only its levels passed. The figures are HSE06's, mostly for Si, Ge and GaN, and no gate oxide or silicon nitride was checked.", "levels": "Passed in HSE06 and DD-r²SCAN, and missed in the other two. 55 of 57 were found, and missed by 0.13 eV on average (10% of the gap), and by up to 0.67. DD-r²SCAN's missed by 0.13, HISS's by 0.18 and r²SCAN's by 0.28. Differences within a host missed by 0.14 eV, which is 90% of their mean size, though those over 0.2 eV had the right sign in 93% of pairs. The only three in oxides (Ga₂O₃ and ZnO) were all about 0.4 eV too shallow (34 to 71% of their depth). HSE06's gaps of GaN and AlN are 8% too narrow, and the other hybrids' 5 to 16% too wide. Oxides' gaps may be further off.", "relaxation_energies": "Missed. 20 were too large by 0.17 eV on average (53% of the measured mean), as an offset and not a factor, and the other hybrids' were larger still. In GaN about 0.07 eV of that comes from how the measured ones are defined. Changes within a host were good to 28%, and those over 0.1 eV had the right sign in 96% of pairs. Ten phonon energies were 37% too low, largely as they leave out the ions beyond the cell.", "light": "Missed. All 16 energies were too low, by 0.45 eV on average (17%; DD-r²SCAN's missed by 12% and HISS's by 11%) and by up to 1.3 in ZnO, though changes over 0.2 eV within a host all had the right sign. Ten widths in GaN were within 11% on average, but their order was unreliable.", "cross_sections": "Missed badly. 30 of 44 got a value. The 16 that release under three times their relaxation energy were off by a median factor of 10, and by up to 10⁵. The other 14 were off by a median factor of about 6,000, and by up to 10¹⁰ or more, nearly all too low, as were all 7 at attractive centres.", "barriers": "Missed. The cross-sections' own had a value for only 11, which missed by 0.02 eV on average, or as much as their size. Of the 16 classical barriers on the curves, 8 were under 0.1 eV, and the rest were 0.12 to 2.3 eV. So a high barrier or a small cross-section here doesn't show that the real capture is slow."}, "known_error": "A random sample, of 69 levels of 25 defects, was repeated in HSE06 in a cell about twice as large, at one k-point. In gaps over 2 eV the levels moved by 0.3% of the gap on average, the relaxation energies by 1.5% of their mean and the barriers by 5% of theirs. In narrower gaps those were 1.3%, 7% and 27%, the last mostly in a few cases. Cross-sections typically moved under twofold, but at worst by over 10⁵ (in Ge). By the later, fuller set of those repeats, about one in nine distances between the minima, and one in seven Huang–Rhys factors, moved by 10% or more. Searching 26 crossings in all coordinates changed their barriers by about 20% of their mean, and lowered 5 by over 0.1 eV. In a small cell, VASP's HSE06 repeated 172 sums of the two relaxation energies to 0.3% of their mean in the wider gaps, and to 0.5% in the narrower. In one more it ended in another electronic state, and was 55% higher. A barrier that rests on an extended curve is rough. Searching 61 defects again, with three times the random moves, found a lower state at 7 of their 183 stable charges (4%).", "definitions": "Q is the mass-weighted distance along the straight line from the higher charge's minimum (x = 0) to the lower's (x = 1). A charge's relaxation energy is its energy at the other's structure above its own minimum. Its phonon energy is from the cell's curvature along Q about that minimum, and its Huang–Rhys factor counts the phonons in its relaxation. A barrier on the curves is the least classical energy at which the two states meet, with the carrier at its band's edge. Tunnelling or a crossing off the line can make a real activation energy far lower, and a repulsive centre's field adds to it. Marcus's is (released − λ)²/4λ, for the mean relaxation energy λ, where the two are within twofold. A capture is inverted if it releases more than the final charge's relaxation energy. Light's energies are vertical ones, between the level and that band's edge. They're given where they lie in the gap and both charges keep the carrier on the defect, and don't show that it glows. A width is at half height, for a Gaussian. It takes one vibration along the line for all those in the cell, and so is narrower than they would give wherever soft and stiff ones both take part. A cross-section is for direct capture by many phonons alone, into one final structure, and is the coefficient over √(3kT/m), with the density-of-states mass. It leaves out capture through excited or hydrogen-like states, other vibrations, Auger capture and light, so a real one can be far larger. The carrier is taken to be in its band, though many oxides trap holes by themselves. A host's atom between the sites, with an empty site beside it, has sometimes just swung aside by about 1 Å, with its bonds whole. A small v is a vacancy.", "notes_with_values_in_HSE06_unless_they_name_another_method": ["In this host HSE06 traps a hole with no defect, about 0.35 eV from its band's edge. So a defect binds one only by as much as its level is deeper than that.", "Some of these results are doubtful; see the notes after them."], "band_gap_eV": {"HSE06": 5.62, "DD-r²SCAN": 6.33, "HISS": 6.49, "r²SCAN": 4.47}, "level_above_valence_band_eV": {"HSE06": 3.82, "DD-r²SCAN": 3.98, "HISS": 4.32, "r²SCAN": 2.82}, "distance_between_the_minima_u½Å": {"HSE06": 5.44, "DD-r²SCAN": 5.4, "HISS": 5.43, "r²SCAN": 5.39}, "longest_move_of_an_atom_Å": {"HSE06": 0.65, "DD-r²SCAN": 0.65, "HISS": 0.67, "r²SCAN": 0.64}, "part_of_each_relaxation_energy_from_ions_beyond_the_cell_eV": 0.29, "states": [{"charge": -1, "net_spin_μB": 0, "structure_in_HSE06": "One C lies 0.67 Å from a 3-fold site of O, with 1 O at 1.50 Å, 2 Zr at 2.15 to 2.52 Å, 1 Hf at 2.20 Å and 1 Sc at 2.20 Å. One Sc lies on a 7-fold site of Hf, with 6 O at 2.06 to 2.27 Å and 1 C at 2.20 Å. Those two atoms are 2.20 Å apart. Of the host's other atoms, these have drawn apart: Hf–O from 2.14 to 2.80 Å.", "relaxation_energy_eV": {"HSE06": 1.88, "DD-r²SCAN": 1.78, "HISS": 1.83, "r²SCAN": 1.6}, "phonon_energy_meV": {"HSE06": 63, "DD-r²SCAN": 62, "HISS": 65, "r²SCAN": 59}, "Huang_Rhys_factor": {"HSE06": 29.0, "DD-r²SCAN": 28.0, "HISS": 27.0, "r²SCAN": 26.0}}, {"charge": -2, "net_spin_μB": 1, "structure_in_HSE06": "One C lies on a 3-fold site of O, with 1 Hf at 2.09 Å, 1 Zr at 2.12 Å, 1 Sc at 2.16 Å and 2 O at 2.69 Å. One Sc lies on a 7-fold site of Hf, with 6 O at 2.10 to 2.31 Å and 1 C at 2.16 Å. Those two atoms are 2.16 Å apart.", "relaxation_is_a_rough_one_from_an_extended_curve_in": "HSE06, DD-r²SCAN, HISS and r²SCAN", "relaxation_energy_eV": {"HSE06": 2.94, "DD-r²SCAN": 3.22, "HISS": 3.38, "r²SCAN": 2.87}, "phonon_energy_meV": {"HSE06": 36, "DD-r²SCAN": 37, "HISS": 38, "r²SCAN": 35}, "Huang_Rhys_factor": {"HSE06": 78.0, "DD-r²SCAN": 83.0, "HISS": 85.0, "r²SCAN": 77.0}}], "electron_capture": {"reaction": "C_O–Sc_Hf(-1) + e⁻ → C_O–Sc_Hf(-2)", "centre": "repulsive", "energy_released_eV": {"HSE06": 1.8, "DD-r²SCAN": 2.35, "HISS": 2.17, "r²SCAN": 1.65}, "barrier_rests_on_an_extended_curve_in": "HSE06, DD-r²SCAN, HISS and r²SCAN", "barrier_on_the_curves_eV": {"HISS": "0.1 to 0.2, by where the extension begins"}, "Marcus's_barrier_eV": {"HSE06": 0.04, "DD-r²SCAN": 0.0, "HISS": 0.02, "r²SCAN": 0.04}, "absorbed_light_that_frees_the_carrier_eV": {"HSE06": 3.67, "DD-r²SCAN": 4.13, "HISS": 4.0, "r²SCAN": 3.25}, "direct_multiphonon_cross_section_at_300_K_cm²": {"HSE06": 1.6e-19, "DD-r²SCAN": 1.1e-17, "r²SCAN": 6.3e-20}, "its_range_among_the_hybrids_in_decades": 1.8, "in_HSE06": {"coupling_eV_per_u½Å": 0.029, "coupling_taken_at": "C_O–Sc_Hf(-2)", "Sommerfeld_factor_at_300_K": 0.015, "coefficient_at_300_K_cm³_per_s": 1.3e-12, "cross_section_cm²": {"150 K": 7.6e-22, "450 K": 2.6e-18}, "its_activation_energy_near_300_K_eV": 0.2}}, "hole_capture": {"reaction": "C_O–Sc_Hf(-2) + h⁺ → C_O–Sc_Hf(-1)", "centre": "attractive", "energy_released_eV": {"HSE06": 3.82, "DD-r²SCAN": 3.98, "HISS": 4.32, "r²SCAN": 2.82}, "barrier_on_the_curves_eV": {"HSE06": "not found, as the level stops moving", "DD-r²SCAN": "not found, as the level stops moving", "HISS": "not found, as the level stops moving", "r²SCAN": "not found, as the level stops moving"}, "Marcus's_barrier_eV": {"HSE06": 0.21, "DD-r²SCAN": 0.22, "HISS": 0.28, "r²SCAN": 0.04}, "emitted_light_eV": {"HSE06": 1.94, "DD-r²SCAN": 2.2, "HISS": 2.49, "r²SCAN": 1.22}, "no_cross_section": "The curves give none."}, "agreement_between_methods": {"the_level_lies": {"in the gap's upper half": "HSE06, DD-r²SCAN, HISS and r²SCAN"}, "the_electron's_capture_is": {"not inverted": "HSE06, DD-r²SCAN, HISS and r²SCAN"}, "the_hole's_capture_is": {"inverted": "HSE06, DD-r²SCAN, HISS and r²SCAN"}, "range_of_λ_among_the_hybrids_as_percent_of_its_mean": 8}, "atoms_in_HSE06": {"orbital_that_takes_the_carrier": "By Löwdin's projections at x = 0.5 and one k-point, which can make like atoms differ, it has 44% on C1 (mostly p), 15% on O1 (mostly p), 12% on Zr1 (mostly d) and 8% on Hf1 (mostly d), and 2% on the half of the atoms that is furthest from the defect.", "bonds_and_near_distances_that_change_most_Å_from_-1_to_-2": ["O1–C1 1.497 → 2.691", "Hf2–O1 2.801 → 2.101", "Zr2–C1 2.524 → 3.077", "Zr1–O11 2.684 → 2.422", "Zr2–O10 2.217 → 2.345", "O4–Sc1 2.128 → 2.252"], "columns": "atom | place at x = 0, in Å from the defect's middle | move to x = 1, in Å | moments at x = 0 and 1, in μB | Bader charges likewise", "nearest_atoms": ["C1 | 0.59 -0.79 -0.50 | 0.51 0.29 0.17 | 0.00 0.55 | -1.01 -1.53", "Sc1 | -0.59 0.79 0.50 | -0.01 -0.19 -0.07 | 0.00 0.04 | 2.08 2.09", "O1 | -0.87 -1.08 -0.32 | -0.65 -0.06 0.00 | 0.00 0.04 | -1.24 -1.37", "O2 | -2.02 1.62 1.73 | -0.02 -0.04 -0.03 | 0.00 0.00 | -1.38 -1.38", "O3 | 0.68 1.97 1.71 | -0.04 -0.02 -0.02 | 0.00 0.01 | -1.39 -1.39", "O4 | 0.49 2.02 -0.85 | -0.01 0.03 -0.04 | 0.00 0.01 | -1.39 -1.39", "Zr1 | 1.53 0.42 -2.00 | 0.12 0.09 -0.11 | 0.00 0.08 | 2.55 2.57", "Hf1 | 2.02 -2.20 0.41 | 0.03 0.00 0.02 | 0.00 0.07 | 2.66 2.61", "O5 | -2.19 1.58 -0.87 | -0.03 0.02 -0.02 | 0.00 0.00 | -1.39 -1.38", "O6 | -0.09 -0.39 2.38 | -0.04 -0.02 0.03 | 0.00 0.00 | -1.35 -1.35", "Zr2 | -0.78 -2.13 -2.14 | -0.12 0.05 0.08 | 0.00 0.03 | 2.68 2.72", "O7 | 0.41 -3.36 -0.88 | 0.02 0.15 0.04 | 0.00 0.02 | -1.37 -1.39", "O8 | -0.07 -0.50 -3.08 | -0.01 0.02 0.12 | 0.00 0.02 | -1.35 -1.37", "O9 | 3.63 -1.07 -0.37 | 0.20 -0.10 0.07 | 0.00 0.03 | -1.39 -1.38", "O10 | 0.72 -3.17 -3.41 | -0.01 0.02 0.01 | 0.00 0.00 | -1.39 -1.39", "Hf2 | -3.30 -2.21 0.48 | 0.09 0.07 -0.07 | 0.00 0.01 | 2.75 2.77", "O11 | 3.39 1.65 -3.48 | -0.05 -0.05 0.04 | 0.00 0.00 | -1.37 -1.39"]}, "curves_in_HSE06": {"columns": "x | Q in u½Å | the cell's energy in eV above its own minimum, of C_O–Sc_Hf(-1) | of C_O–Sc_Hf(-2). Brackets mark a point that the curve leaves out, as one charge's electrons are changing their state there or before it, and a dash one that wasn't obtained.", "points": ["-0.32 | -1.74 | 2.678 | (4.630)", "-0.26 | -1.40 | 1.454 | (3.409)", "-0.18 | -1.01 | 0.617 | (2.573)", "-0.15 | -0.81 | 0.364 | (2.320)", "0.00 | 0.00 | 0.000 | (1.951)", "0.17 | 0.91 | 0.217 | (1.843)", "0.33 | 1.81 | 0.603 | 1.373", "0.50 | 2.72 | 0.960 | 0.836", "0.67 | 3.63 | 1.222 | 0.401", "0.83 | 4.54 | 1.406 | 0.110", "1.00 | 5.44 | 1.591 | 0.000", "1.19 | 6.49 | 1.969 | 0.187", "1.34 | 7.28 | 2.500 | 0.639", "1.48 | 8.06 | 3.347 | 1.444", "1.61 | 8.79 | 4.570 | 2.651"]}, "host_crystal": {"primitive_cell_Å": ["0.0000 5.0511 0.0000", "-0.0077 0.0000 5.0781", "5.2654 0.0000 -0.0080"], "supercell_matrix": [[-2, 1, -1], [1, -2, -1], [-1, -2, 1]], "nearest_image_Å": 12.5, "means_over_directions_in_r²SCAN": {"optical_permittivity": 4.88, "static_permittivity": 23.6, "mean_longitudinal_optical_phonon_meV": 83}, "masses_of_one_band_and_valley_in_HSE06": {"electron": {"density_of_states": 1.8, "harmonic_mean": 1.8}, "hole": {"density_of_states": 2.5, "harmonic_mean": 1.7}}}, "notes_on_the_results": {"notes_with_values_in_HSE06_unless_they_name_another_method": ["At the other charge's structure C_O–Sc_Hf(-1) has a lower electronic state than the one whose values are given: by 0.30 eV in HSE06 (net spin 2 μB), 0.45 eV in DD-r²SCAN (net spin 2 μB), 0.41 eV in HISS (net spin 2 μB) and 0.33 eV in r²SCAN (net spin 2 μB).", "This C_O–Sc_Hf(-2) lies 0.18 eV above the lowest that was found at that charge, which lies on site 4 of O's 4 kinds (2 Hf and 2 Zr at a mean 2.19 Å in the crystal). The level between the two charges' lowest states, which needs a change of site, is at 3.65 eV from the valence band's edge.", "C_O–Sc_Hf(-2) is never the lowest charge (a negative U), by at least 0.16 eV: -1 and -3 are equal at 3.48 eV from the valence band's edge, though their lowest states and its own aren't all on one kind of site.", "In the search for starts this pair at -2 lay above its separated parts at every Fermi level, so there it isn't bound, and would last only while they can't move.", "In HSE06, DD-r²SCAN, HISS and r²SCAN the level stops moving along the line before it reaches the valence band. An excited state, which an extended curve may follow, or other motions could still take it there, so this doesn't show that holes are captured slowly.", "In HSE06, DD-r²SCAN, HISS and r²SCAN the carrier changes its orbital on the defect between the minima. The curves keep to one orbital, so barriers beyond that change are less sure.", "In HSE06, DD-r²SCAN, HISS and r²SCAN an atom moves by over 0.6 Å, so one straight vibration describes the change only roughly."]}, "run_times": ["HSE06 relaxation and search for lower electronic states in our DFT code, 4 runs (144 atoms): 30 to 48 s each on one H100.", "HSE06 in our DFT code: both charges' relaxations, the points of both curves, and the searches for lower electronic states (144 atoms): 306 s on one H100.", "HSE06 relaxation of the perfect supercell, and band edges in the primitive cell, in our DFT code (144 atoms): 24 s on one H200.", "HSE06 electron–phonon couplings with the band edges in our DFT code (144 atoms): 110 s on one H100.", "DD-r²SCAN in our DFT code: both charges' relaxations, the points of both curves, and the searches for lower electronic states (144 atoms): 358 s on one H100.", "DD-r²SCAN relaxation of the perfect supercell, and band edges in the primitive cell, in our DFT code (144 atoms): 24 s on one H200.", "HISS in our DFT code: both charges' relaxations, the points of both curves, and the searches for lower electronic states (144 atoms): 416 s on one H100.", "HISS relaxation of the perfect supercell, and band edges in the primitive cell, in our DFT code (144 atoms): 34 s on one H200.", "r²SCAN in our DFT code: both charges' relaxations, the points of both curves, and the searches for lower electronic states (144 atoms): 1,913 s on 32 vCPUs (Intel Xeon Platinum 8488C).", "r²SCAN relaxation of the perfect supercell, and band edges in the primitive cell, in our DFT code (144 atoms): 17 s on 32 vCPUs (AMD EPYC)."]}